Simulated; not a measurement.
{"formula": "MgAu2", "space_group": "C2/m", "property": "orbital make-up of the electronic states", "method": {"name": "r²SCAN, with Löwdin's projections of the states", "program": "our DFT code", "known_error": "In our tests on 61 crystals, our DFT code and VASP agreed within 0.05 eV on a centre and 1 point on a share nine times in ten, but another choice of orbitals often changes a share by 10 to 60% of itself, and typically moves a centre by 0.1 eV, or by 0.3 for an early metal's d and 0.7 for a metal's p."}, "notes": ["Our DFT code projects the states on free atoms' orbitals, made orthogonal by Löwdin's method, and our own script averages over energy, so counts and shares are approximate.", "A shell's centre is the mean energy of the middle 80% of its filled states, over all its element's atoms, and its marks are the means around their 10% and 90% points. Its count includes its share of the bonds, so a formally empty shell has one too.", "Energies are from the Fermi level, and states are counted down to −12 eV. A shell may have gaps between its marks, so its centre is a mean and needn't be a level. Weight in a distant band can pull a mark far out, and the centre too.", "Densities of states are of both spins, and are converged to about 5%, except beside narrow peaks and in dips. Those at the Fermi level are averaged over about 0.1 eV, so beside a steep edge they take in its tail.", "These states are calculated without spin–orbit coupling, which would split Au 5d."], "caution": "Some of these results are doubtful; see the notes after them.", "values": {"filled_shells": {"Au 5d": {"electrons_per_atom": 9.8, "centre_eV": -4.85, "lower_mark_eV": -6.4, "upper_mark_eV": -3.2}}, "states_at_the_fermi_level_per_eV_per_atom": 0.29, "mean_states_per_eV_per_atom_in_ranges_from_the_fermi_level": {"−1.5 to 0 eV": 0.28, "−0.3 to 0 eV": 0.28, "0 to 0.3 eV": 0.28, "0 to 1.5 eV": 0.26}, "shares_at_the_fermi_level_percent": {"Au 5d": 16, "the rest": 84}, "states_at_the_fermi_level_per_eV_per_atom_of_its_element": {"Au 5d": 0.068}}, "structure": {"cell": {"a": 8.948, "b": 4.22, "c": 5.729, "beta": 104.65}, "sites": [["Mg", "4i", 0.3458, 0, 0.1923], ["Au", "2a", 0, 0, 0], ["Au", "2c", 0, 0, 0.5], ["Au", "4i", 0.3258, 0, 0.6917]], "relaxed_in": "r²SCAN", "starting_structure": "a calculated one from the Alexandria database"}, "ground_state": {"method": "r²SCAN", "program": "our DFT code", "energy_above_hull_meV_per_atom": 18, "magnetic_order": "none"}, "notes_on_the_results": {"notes": ["Within 1.5 eV of the Fermi level the density of states, per eV and atom and averaged over about 0.1 eV, is highest (0.29) at −1.15 eV. Within 1.5 eV of the Fermi level it is lowest (0.24) at the lower end of that range.", "The rest of the states lies in shells that aren't named, such as most elements' outer s, or in no orbital, as between the atoms. At the Fermi level it is so large that the named shells are a poor description. Most metals' empty p shells aren't projected on, so their neighbours' counts and shares take in part of that weight.", "The remaining notes are on the crystal's structure and ground state.", "Another structure of this formula, one from the Materials Project in space group Cmcm, lies 13 meV per atom below the crystal."]}, "run_times": {"this_property": ["Our DFT code, r²SCAN single point with density of states (6 atoms, 567 k-points, 3,468-point k-mesh for the density of states): 13 s on 16 vCPUs (AMD EPYC)."]}}